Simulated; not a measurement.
{"formula": "Ga2RuBr8", "space_group": "C2/m", "property": "band gap", "method": {"name": "HSE06, without phonons or spin–orbit coupling, but for the values that name the coupling", "program": "dft", "known_error": "In our tests on 13 compounds of Ru, Rh or Os without moments, to which it gave under 2.3 eV, HSE06's gap was always wider than the measured one, by 0.35 eV on average."}, "notes": ["If this gap lies between the filled and the empty d levels of Ru, excitations within that shell can absorb light far below it.", "Coordinates of k are in the reciprocal axes of the conventional cell."], "caution": "The crystal's structure or ground state is in some doubt; see the notes after the results.", "values": {"band_gap_eV": 2.76, "gap_type": "indirect", "valence_top_at": "zone-boundary point k = (1, 0, 0)", "conduction_bottom_at": "Γ", "least_direct_gap_eV": 2.83, "least_direct_gap_at": "Γ", "band_gap_with_spin_orbit_eV": 2.75}, "structure": {"cell": {"a": 13.207, "b": 7.753, "c": 6.257, "beta": 93.37}, "sites": [["Ga", "4i", 0.1692, 0, 0.6017], ["Ru", "2a", 0, 0, 0], ["Br", "4i", 0.1664, 0, 0.2223], ["Br", "4i", 0.3386, 0, 0.7061], ["Br", "8j", 0.0766, 0.2246, 0.7635]], "relaxed_in": "r²SCAN+rVV10", "starting_structure": "a calculated one from the Alexandria database"}, "ground_state": {"method": "r²SCAN+rVV10", "program": "dft", "energy_above_hull_meV_per_atom": 26, "band_gap_eV": 1.65, "magnetic_order": "none"}, "notes_on_the_results": {"notes": ["The gap with spin–orbit coupling is HSE06's, less the 0.01 eV that the coupling takes from the gap in r²SCAN on this structure.", "The remaining notes are on the crystal's structure and ground state.", "The crystal's relaxation moved far from the starting structure."]}, "run_times": {"this_property": ["HSE06 single point with band energies (11 atoms, 36 k-points, bands at 5 k-points): 12 s on 16 vCPUs (AMD EPYC).", "r²SCAN single point, 2 runs (11 atoms): 11 s (30 k-points) and 23 s (120 k-points) on 4 vCPUs (Intel Xeon).", "r²SCAN single point with band energies (11 atoms, 30 k-points, bands at 78 k-points): 4 s on 16 vCPUs (AMD EPYC).", "r²SCAN single point with band energies (11 atoms, 30 k-points, bands at 10 k-points): 11 s on 4 vCPUs (Intel Xeon).", "r²SCAN+SOC single point with band energies (11 atoms, 30 k-points, with a search for the band edges over many further k-points): 6 s on 16 vCPUs (AMD EPYC).", "Together these used 8.9 vCPU-minutes.", "Of these, the runs added for a study of the band edges with spin–orbit coupling (methods run: r²SCAN, r²SCAN+SOC) used 5.7 vCPU-minutes.", "A calculation may also rest on runs that weren't added for it."]}}